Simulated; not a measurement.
{"property": "hyperfine couplings of a paramagnetic defect, as ESR and ENDOR would see them", "host": "bulk hexagonal BN", "formula": "BN", "defect": "Al on a site of B", "symbol": "Al_B", "charge": -1, "spin_S": "1/2", "method": "Every coupling is calculated by DFT, and not measured, in the plane-wave PAW program VASP 6.6.1 (a patched build), with the tensors as in Szász, Hornos, Marsman and Gali (Phys. Rev. B 88, 075202). Each is under its method's name: the screened hybrid HSE06; DD-PBE0, an unscreened hybrid with a share of 1/ε∞ = 0.262 of exact exchange (with ε∞ from r²SCAN in our DFT code); the meta-GGA r²SCAN; or the GGA PBEsol. With less exact exchange a trapped carrier tends to spread further. The cell has 168 sites, on the measured lattice (Wyckoff, Crystal Structures, volume 1, 1963), with the Γ point alone, a cutoff of 400 eV and the PAW files Al_GW, B and N. The starting structure and the spin came from an earlier search over sites, shapes and spins, in r²SCAN and HSE06 in our DFT code. HSE06 relaxed it at that spin, aiming at forces under 0.05 eV/Å. Each method was then made self-consistent at that one structure and spin, from HSE06's orbitals. The contact term includes VASP's perturbative term for the core's polarisation at B and N, which VASP finds with a GGA's potential in every method. It leaves out the frozen core's polarisation at Al. The calculation is scalar-relativistic, with no spin–orbit coupling, and so has no g shift and no orbital term. It has no vibrations either. Nuclear spins, moments and abundances are from EasySpin's table, after Stone (IAEA INDC(NDS)-0658 and 0650).", "lab_check": "For nuclei other than transition-metal guests' own, the method passed its check against 73 measured couplings of 45 centres: HSE06's median error in a coupling's size was 7%, with 65 within 30%. DD-PBE0's was 7%, r²SCAN's 10% and PBEsol's 19%. HSE06's median error in 16 measured quadrupole couplings' sizes was 8%, and 58 of 71 centres had the point group of their source's model. Signs weren't checked, and many of the measured values were read from abstracts or from others' tables. Another 8 measured centres have no finished calculation.", "known_error": "In tests in HSE06 on a few centres, the largest coupling of the atom with the most spin changed by up to 7% in a cell twice as large (5 centres, in SiC, AlN, Si₃N₄ and HfO₂), by up to 3% with a higher cutoff and finer grids (9 centres), and by under 1% when relaxed further (10). In the first two of those tests, weaker couplings changed by up to 11% and 6%. All of those were at the Γ point. For five more centres in smaller cells of InGaZnO₄, In₂O₃ and ZnO, three of them at a mean-value point, the higher cutoff and finer grids changed none by over 4%. In narrower gaps the spin reaches further, and the errors are larger: for Se⁺ in Si, in PBEsol, 512 sites on a mesh changed the nearest Si's coupling by about 20%, and a weaker one by over a factor of two. Each PAW file was tested on a few small radicals or free ions, against all-electron X2C in PySCF in the same functional, with the coupling's operator by our own code. Each isotope below has VASP's error in a for the worst test with s-like spin, and for the worst with pure p or d spin, whose a comes from polarisation alone, where there was such a test. Those errors are percentages of the all-electron HSE06 value, and a positive one lies on the side away from zero. With p or d spin, much of r²SCAN's and PBEsol's difference from HSE06 in a is this error in the core's treatment, so b and the atoms' spins compare the functionals more fairly. The field gradients weren't tested in that way. Quadrupole couplings of B, Zn, Ga, Ge and In may be somewhat off. Searching 61 defects again, with three times the random moves, found a lower state at 7 of their 183 stable charges (4%).", "definitions": "Couplings are for H = S·A·I, with the state's whole spin S, and include the sign of the isotope's magnetic moment. The isotropic part a is the contact term. The axial part b is half of the dipolar principal value of largest size, so an axial tensor has a + 2b along its axis and a − b across it. At g = 2, 28.0 MHz splits a line by 1 mT. Vzz is the electric field gradient's principal value of largest size, and η is |Vxx − Vyy|/|Vzz|. In the methods other than HSE06, b and Vzz are from the principal values whose axes lie nearest to HSE06's. An atom's spin is the net spin, in electrons, of all the space that is nearer to it than to any other atom, so a vacancy's is shared among its neighbours. The parts by angular momentum are those within its PAW sphere, which misses much of a diffuse orbital and can take in some of a neighbour's. Places are in Å from the defect's middle. They and the axes are in the Cartesian frame of the primitive cell below. A small v is a vacancy.", "notes": ["In the search this charge was never the lowest, at any Fermi level in the gap, so it would be seen only out of equilibrium, as after light or irradiation.", "The quadrupole coupling of Al may be somewhat too small, through its PAW file."], "structure_in_HSE06": {"in_words": "One Al lies 0.93 Å from a 3-fold site of B, with 3 N at 1.78 to 1.79 Å.", "atoms_as_element_x_y_z_spin": ["Al 0.00 0.00 0.00 0.24", "N 1.57 -0.71 0.47 0.01", "N 0.16 1.71 0.46 0.01", "N -1.18 -0.68 1.16 0.05", "B -0.92 -0.54 -2.17 0.33"]}, "spin_on_all_atoms_by_element": {"HSE06": {"Al": 0.24, "B": 0.48, "N": 0.28}, "DD-PBE0": {"Al": 0.24, "B": 0.48, "N": 0.28}, "r²SCAN": {"Al": 0.24, "B": 0.49, "N": 0.27}, "PBEsol": {"Al": 0.23, "B": 0.5, "N": 0.28}}, "isotopes": {"²⁷Al": {"I": "5/2", "γ/2π_MHz/T": 11.103, "Q_barn": 0.1466, "natural_abundance_percent": 100.0, "tests_on_radicals": {"with s-like spin": {"all_electron_a_in_HSE06_MHz": 640, "VASP's_error_percent": {"HSE06": -1, "r²SCAN": -5, "PBEsol": 0}}, "with pure p spin": {"all_electron_a_in_HSE06_MHz": -118, "VASP's_error_percent": {"HSE06": 4, "r²SCAN": 11, "PBEsol": -4}}, "VASP's_error_in_b_in_HSE06_percent": 0}}, "¹¹B": {"I": "3/2", "γ/2π_MHz/T": 13.663, "Q_barn": 0.04059, "natural_abundance_percent": 80.1, "tests_on_radicals": {"with s-like spin": {"all_electron_a_in_HSE06_MHz": 375, "VASP's_error_percent": {"HSE06": 1, "r²SCAN": 2, "PBEsol": 4}}, "with pure p spin": {"all_electron_a_in_HSE06_MHz": -22.0, "VASP's_error_percent": {"HSE06": 99, "r²SCAN": -81, "PBEsol": 5}}, "VASP's_error_in_b_in_HSE06_percent": 2}}, "¹⁴N": {"I": "1", "γ/2π_MHz/T": 3.078, "Q_barn": 0.02044, "natural_abundance_percent": 99.632, "tests_on_radicals": {"with s-like spin": {"all_electron_a_in_HSE06_MHz": 127, "VASP's_error_percent": {"HSE06": 2, "r²SCAN": 13, "PBEsol": 5}}, "with pure p spin": {"all_electron_a_in_HSE06_MHz": 26.2, "VASP's_error_percent": {"HSE06": 6, "r²SCAN": 67, "PBEsol": 22}}, "VASP's_error_in_b_in_HSE06_percent": 3}}}, "about_the_shells": "No symmetry was imposed on the runs. The approximate point group has those of the crystal's operations that keep the nearby atoms within 0.07 Å (0.2 Å in a flexible network, if its bonds match), and the main spins and their couplings within 15%, in HSE06 or on a mesh if one was run. Spins and tensors are averaged over it, since the supercell and its k-point often have less symmetry than the defect. Where they split like nuclei by more than that, the group found is too low. A shell is the nuclei of one element that lie about as far from the defect's middle and whose principal values match within about 5% of the largest, by symmetry or by chance. Its values are their mean, and its place, neighbours and axis are those of one of them. Only the defect's own atoms, those with the most spin and the most strongly coupled are given, and none that lies nearly as close to the defect's image in the next cell. The values are for one frozen structure, whose spin can be gathered on fewer atoms than ESR finds. A real centre that hops or tunnels between like distortions shows their average, and one on another of the host's sites may differ.", "approximate_point_group": "Cs", "shells": [{"nucleus": "²⁷Al", "count": 1, "role": "the defect's own", "place_Å": "0.00 0.00 0.00", "from_the_nearest_atom_with_the_most_spin_Å": 2.42, "neighbours": "3 N at 1.78 to 1.79 Å", "spin_on_each_atom": {"HSE06": 0.242, "DD-PBE0": 0.243, "r²SCAN": 0.239, "PBEsol": 0.225}, "spin_in_its_sphere_in_HSE06": {"s": 0.042, "p": 0.069, "d": 0.014}, "isotropic_a_MHz": {"HSE06": 375, "DD-PBE0": 377, "r²SCAN": 382, "PBEsol": 359}, "axial_b_MHz": {"HSE06": 28.6, "DD-PBE0": 28.8, "r²SCAN": 28.2, "PBEsol": 26.3}, "principal_values_in_HSE06_MHz": [432, 347, 345], "axis_of_b_in_HSE06": "0.44 0.25 0.86", "quadrupole_coupling_eQVzz/h_MHz": {"HSE06": 9.55, "DD-PBE0": 9.56, "r²SCAN": 9.23, "PBEsol": 9.68}, "η_in_HSE06": 0.25}, {"nucleus": "¹¹B", "count": 1, "role": "the one with the most spin in HSE06", "place_Å": "-0.92 -0.54 -2.17", "neighbours": "3 N at 1.49 to 1.50 Å", "spin_on_each_atom": {"HSE06": 0.329, "DD-PBE0": 0.33, "r²SCAN": 0.33, "PBEsol": 0.299}, "spin_in_its_sphere_in_HSE06": {"s": 0.016, "p": 0.139}, "isotropic_a_MHz": {"HSE06": 48.7, "DD-PBE0": 48.7, "r²SCAN": 67.0, "PBEsol": 42.6}, "core's_part_of_a_in_HSE06_MHz": -24.8, "axial_b_MHz": {"HSE06": 20.7, "DD-PBE0": 20.7, "r²SCAN": 21.3, "PBEsol": 18.9}, "principal_values_in_HSE06_MHz": [90.1, 28.1, 28.0], "axis_of_b_in_HSE06": "0.08 0.05 1.00", "quadrupole_coupling_eQVzz/h_MHz": {"HSE06": 1.44, "DD-PBE0": 1.46, "r²SCAN": 1.41, "PBEsol": 1.33}, "η_in_HSE06": 0.2}, {"nucleus": "¹⁴N", "count": 1, "place_Å": "0.35 0.19 -2.50", "from_the_nearest_atom_with_the_most_spin_Å": 1.5, "neighbours": "3 B at 1.44 to 1.50 Å", "spin_on_each_atom": {"HSE06": 0.083, "DD-PBE0": 0.083, "r²SCAN": 0.081, "PBEsol": 0.077}, "spin_in_its_sphere_in_HSE06": {"s": 0.009, "p": 0.043}, "isotropic_a_MHz": {"HSE06": 25.8, "DD-PBE0": 25.9, "r²SCAN": 29.4, "PBEsol": 22.5}, "core's_part_of_a_in_HSE06_MHz": -3.19, "axial_b_MHz": {"HSE06": 4.01, "DD-PBE0": 4.03, "r²SCAN": 4.1, "PBEsol": 3.5}, "principal_values_in_HSE06_MHz": [33.8, 21.9, 21.5], "axis_of_b_in_HSE06": "-0.30 -0.17 0.94", "quadrupole_coupling_eQVzz/h_MHz": {"HSE06": 0.78, "DD-PBE0": 0.77, "r²SCAN": 0.81, "PBEsol": 0.94}, "η_in_HSE06": 0.79}, {"nucleus": "¹⁴N", "count": 1, "place_Å": "-1.18 -0.68 1.16", "from_the_nearest_atom_with_the_most_spin_Å": 3.34, "neighbours": "2 B at 1.41 Å and 1 Al at 1.79 Å", "spin_on_each_atom": {"HSE06": 0.05, "DD-PBE0": 0.05, "r²SCAN": 0.051, "PBEsol": 0.047}, "spin_in_its_sphere_in_HSE06": {"s": 0.004, "p": 0.03}, "isotropic_a_MHz": {"HSE06": 12.0, "DD-PBE0": 12.0, "r²SCAN": 13.5, "PBEsol": 11.3}, "core's_part_of_a_in_HSE06_MHz": -2.2, "axial_b_MHz": {"HSE06": 2.6, "DD-PBE0": 2.62, "r²SCAN": 2.73, "PBEsol": 2.31}, "principal_values_in_HSE06_MHz": [17.2, 9.42, 9.31], "axis_of_b_in_HSE06": "-0.18 -0.10 0.98", "quadrupole_coupling_eQVzz/h_MHz": {"HSE06": -2.46, "DD-PBE0": -2.46, "r²SCAN": -2.5, "PBEsol": -2.44}, "η_in_HSE06": 0.19}, {"nucleus": "¹⁴N", "count": 2, "place_Å": "-0.93 -2.01 -2.38", "from_the_nearest_atom_with_the_most_spin_Å": 1.49, "neighbours": "3 B at 1.43 to 1.49 Å", "spin_on_each_atom": {"HSE06": 0.044, "DD-PBE0": 0.044, "r²SCAN": 0.042, "PBEsol": 0.044}, "spin_in_its_sphere_in_HSE06": {"s": 0.003, "p": 0.021}, "isotropic_a_MHz": {"HSE06": 9.99, "DD-PBE0": 10.1, "r²SCAN": 12.3, "PBEsol": 8.6}, "core's_part_of_a_in_HSE06_MHz": -1.59, "axial_b_MHz": {"HSE06": 2.12, "DD-PBE0": 2.13, "r²SCAN": 2.15, "PBEsol": 2.0}, "principal_values_in_HSE06_MHz": [14.2, 8.0, 7.73], "axis_of_b_in_HSE06": "0.09 0.33 0.94", "quadrupole_coupling_eQVzz/h_MHz": {"HSE06": -0.55, "DD-PBE0": -0.55, "r²SCAN": -0.54, "PBEsol": -0.48}, "η_in_HSE06": 0.72}, {"nucleus": "¹⁴N", "count": 2, "place_Å": "1.57 -0.71 0.47", "from_the_nearest_atom_with_the_most_spin_Å": 3.63, "neighbours": "2 B at 1.41 Å and 1 Al at 1.78 Å", "spin_on_each_atom": {"HSE06": 0.008, "DD-PBE0": 0.008, "r²SCAN": 0.008, "PBEsol": 0.009}, "spin_in_its_sphere_in_HSE06": {"s": 0.001, "p": 0.004}, "isotropic_a_MHz": {"HSE06": 3.54, "DD-PBE0": 3.56, "r²SCAN": 3.69, "PBEsol": 3.41}, "core's_part_of_a_in_HSE06_MHz": -0.3, "axial_b_MHz": {"HSE06": 0.52, "DD-PBE0": 0.53, "r²SCAN": 0.53, "PBEsol": 0.5}, "principal_values_in_HSE06_MHz": [4.58, 3.03, 2.99], "axis_of_b_in_HSE06": "0.75 -0.06 0.66", "quadrupole_coupling_eQVzz/h_MHz": {"HSE06": -1.97, "DD-PBE0": -1.98, "r²SCAN": -2.04, "PBEsol": -1.93}, "η_in_HSE06": 0.13}, {"nucleus": "¹¹B", "count": 2, "place_Å": "1.58 -0.55 -2.56", "from_the_nearest_atom_with_the_most_spin_Å": 2.53, "neighbours": "3 N at 1.44 to 1.45 Å", "spin_on_each_atom": {"HSE06": 0.023, "DD-PBE0": 0.023, "r²SCAN": 0.024, "PBEsol": 0.027}, "spin_in_its_sphere_in_HSE06": {"p": 0.011}, "isotropic_a_MHz": {"HSE06": -0.69, "DD-PBE0": -0.65, "r²SCAN": 0.4, "PBEsol": -0.35}, "core's_part_of_a_in_HSE06_MHz": -2.25, "axial_b_MHz": {"HSE06": 1.43, "DD-PBE0": 1.41, "r²SCAN": 1.47, "PBEsol": 1.71}, "principal_values_in_HSE06_MHz": [-3.32, 2.16, -0.91], "quadrupole_coupling_eQVzz/h_MHz": {"HSE06": 3.62, "DD-PBE0": 3.65, "r²SCAN": 3.65, "PBEsol": 3.33}, "η_in_HSE06": 0.01}], "agreement_between_methods": {"about": "Each is against HSE06. The overlap is 1 − Σ|s − s′|/Σ(|s| + |s′|) over all atoms, and is 1 where their spins are the same. The counts and the mean are over the shells above that have a principal value of 5 MHz or more in HSE06, and the mean is of the changes' sizes, in the principal value whose axis lies nearest to that of HSE06's largest. DD-PBE0 has nearly HSE06's share of exact exchange in this host, so their agreement is little test.", "DD-PBE0": {"overlap_of_the_atoms'_spins": 1.0, "shells_with_the_same_sign_of_a": "5 of 5", "same_strongest_shell": true, "mean_change_in_the_largest_principal_value_percent": 1}, "r²SCAN": {"overlap_of_the_atoms'_spins": 0.99, "shells_with_the_same_sign_of_a": "5 of 5", "same_strongest_shell": true, "mean_change_in_the_largest_principal_value_percent": 12}, "PBEsol": {"overlap_of_the_atoms'_spins": 0.94, "shells_with_the_same_sign_of_a": "5 of 5", "same_strongest_shell": true, "mean_change_in_the_largest_principal_value_percent": 9}}, "host_crystal": {"space_group": "P6_3/mmc", "primitive_cell_Å": ["2.5040 0.0000 0.0000", "-1.2520 2.1685 0.0000", "0.0000 0.0000 6.6610"], "supercell_matrix": [[-2, 3, -1], [-2, 3, 1], [5, 3, -1]], "nearest_image_Å": 12.8}, "run_times": ["a rough start in PBEsol or PBEsol+U, an HSE06 relaxation, and the couplings in HSE06 and then in the three other methods, in VASP (168 atoms): 1,892 s on 16 vCPUs (AMD EPYC)."]}